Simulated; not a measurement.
{"formula": "Fe2Ni6Ge", "space_group": "C2/m", "property": "Bader charges", "method": {"name": "r²SCAN, with Bader's analysis of the density", "program": "our DFT code", "known_error": "In our tests on over 100 crystals, our DFT code's and VASP's mean charges of an element differed by 0.01 e in the median, and by about 0.3 e at most, in perchlorates, where our DFT code's match a calculation with all the electrons."}, "notes": ["Sites are numbered by element in the order of the structure's list, and are given only where an element's atoms differ by 0.05 e or more.", "A Bader charge is not an oxidation state: in a salt it's usually smaller, and in an alloy it also counts how the atoms share the space.", "Our own script averages the atoms' charges, and gives any maximum of the density on a bond between two like atoms of a non-metal or metalloid to those atoms.", "Electrons between the atoms, as in an electride, count as an atom's unless the density has a maximum there.", "The remaining notes are on the crystal's structure and ground state.", "r²SCAN puts the magnetic metals Cr, Fe and Co too low in energy beside many of their compounds, so one that has been made can seem unstable, most of all where that element is among its competing phases.", "r²SCAN can give a metal moments that are too large, or that the real one lacks, and can choose the wrong order."], "structure": {"cell": {"a": 7.772, "b": 3.605, "c": 7.457, "beta": 106.12}, "sites": [["Fe", "4i", 0.3187, 0, 0.7611], ["Ni", "4i", 0.0041, 0, 0.3318], ["Ni", "4i", 0.336, 0, 0.4469], ["Ni", "4i", 0.3393, 0, 0.1085], ["Ge", "2a", 0, 0, 0]], "relaxed_in": "r²SCAN", "starting_structure": "a calculated one from the Alexandria database"}, "values": {"mean_charges_e": {"Fe": 0.49, "Ni": -0.16, "Ge": -0.03}, "charges_of_unlike_sites_e": {"Ni1": -0.15, "Ni2": -0.13, "Ni3": -0.19}, "mean_basin_volumes_Å3": {"Fe": 10.2, "Ni": 11.1, "Ge": 13.2}}, "ground_state": {"method": "r²SCAN", "program": "our DFT code", "energy_above_hull_meV_per_atom": 61, "magnetic_order": "ferromagnetic"}, "run_times": {"this_property": ["Our DFT code, r²SCAN single point with Bader charges (9 atoms, 960 k-points, spin-polarised): 61 s on 16 vCPUs (AMD EPYC)."]}}